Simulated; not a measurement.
{"formula": "K2B2S7", "space_group": "C2/c", "property": "Seebeck coefficient against doping and temperature", "of": {"carriers": "electrons"}, "method": {"name": "Boltzmann equation at a constant relaxation time, on r²SCAN's bands with spin–orbit coupling", "program": "The DFT code and BoltzTraP2 26.3.1", "known_error": "In our only tests with gaps over 1 eV in r²SCAN, on three oxides and TiCoSb, whose gaps reach 2.2 eV, it fell short of all 14 measured coefficients, typically by a third. Our checks add no k-points between the lines that a note describes, so a value can occasionally be off by several times what they show, above all where many bands cross near an edge, as in a supercell."}, "notes": ["Each mass is that of one parabolic band with as many electrons and the same conductivity or Seebeck coefficient.", "While one sign of carrier conducts, the coefficient depends on how the relaxation time changes with energy, and not on its length. The second set of values has scattering in proportion to the density of states, which in doped crystals missed measurements by more, nearly always falling short, and sometimes had the wrong sign.", "The highest power factor is sought among the dopings of 10¹⁷ to 10²¹ per cm³ that give the coefficient the carriers' own sign, and leave the Fermi level within 0.5 eV of the gap.", "Doping only moves the Fermi level in the static crystal's bands, which is crude at 10²¹ per cm³. Phonon drag and polarons are left out, and whether the crystal can be so doped or so heated isn't calculated.", "The remaining notes are on the crystal's structure and ground state.", "The gap in r²SCAN is typically 20 to 30% too narrow, by our tests."], "caution": "Some of these results are doubtful; see the notes after them.", "structure": {"cell": {"a": 14.943, "b": 6.846, "c": 11.811, "beta": 123.06}, "sites": [["K", "8f", 0.1012, 0.2307, 0.0228], ["B", "8f", 0.1164, 0.2756, 0.3512], ["S", "4e", 0, 0.4552, 0.25], ["S", "8f", 0.0773, 0.02, 0.2704], ["S", "8f", 0.1368, 0.2943, 0.5253], ["S", "8f", 0.2305, 0.3769, 0.3408]], "relaxed_in": "r²SCAN", "starting_structure": "a measured one from the Crystallography Open Database"}, "values": {"net_doping_per_cm3": [1e+18, 1e+19, 1e+20, 1e+21], "seebeck_coefficient_microvolt_per_K": {"300 K": [-636, -438, -244, -68], "600 K": [-703, -505, -307, -115], "900 K": [-743, -545, -347, -154]}, "seebeck_coefficient_with_scattering_by_density_of_states_microvolt_per_K": {"300 K": [-597, -400, -211, -66], "600 K": [-677, -478, -282, -88], "900 K": [-713, -515, -317, -120]}, "seebeck_coefficient_by_axis_microvolt_per_K": {"best conducting": {"300 K": [-640, -442, -248, -70], "600 K": [-705, -507, -309, -113], "900 K": [-743, -544, -346, -152]}, "second": {"300 K": [-601, -402, -205, -24], "600 K": [-676, -477, -281, -122], "900 K": [-740, -542, -346, -172]}, "third": {"300 K": [-596, -398, -206, -55], "600 K": [-702, -504, -310, -159], "900 K": [-769, -571, -375, -195]}}, "conductivity_over_relaxation_time_1e18_per_ohm_m_s": {"300 K": [0.028, 0.28, 2.8, 24], "600 K": [0.024, 0.24, 2.4, 21], "900 K": [0.02, 0.2, 2.0, 17]}, "conductivity_over_relaxation_time_by_axis_1e18_per_ohm_m_s": {"best conducting": {"300 K": [0.077, 0.76, 7.6, 70], "600 K": [0.068, 0.68, 6.7, 59], "900 K": [0.056, 0.55, 5.5, 48]}, "second": {"300 K": [0.0064, 0.063, 0.59, 2.8], "600 K": [0.0041, 0.041, 0.39, 2.7], "900 K": [0.0031, 0.031, 0.3, 2.5]}, "third": {"300 K": [0.0023, 0.023, 0.21, 1.2], "600 K": [0.0016, 0.016, 0.16, 1.3], "900 K": [0.0014, 0.014, 0.14, 1.3]}}, "fermi_level_above_the_conduction_band_bottom_eV": {"300 K": [-0.13, -0.07, 0.0, 0.11], "600 K": [-0.31, -0.19, -0.07, 0.09], "900 K": [-0.52, -0.34, -0.15, 0.05]}, "conductivity_mass_in_electron_masses": {"300 K": [0.99, 0.99, 1.0, 1.1], "600 K": [1.2, 1.2, 1.2, 1.3], "900 K": [1.4, 1.4, 1.4, 1.6]}, "seebeck_mass_in_electron_masses": {"300 K": [3.0, 3.0, 3.0, 2.3], "600 K": [2.5, 2.5, 2.5, 2.1], "900 K": [2.3, 2.3, 2.3, 2.1]}, "highest_power_factor_over_relaxation_time_1e10_W_per_m_K2_s": {"300 K": 20, "600 K": 33, "900 K": 42}, "doping_at_that_power_factor_per_cm3": {"300 K": 3e+20, "600 K": 4e+20, "900 K": 7e+20}, "seebeck_coefficient_at_that_power_factor_microvolt_per_K": {"300 K": -161, "600 K": -180, "900 K": -182}, "gap_of_these_bands_eV": 2.89}, "ground_state": {"method": "r²SCAN", "program": "dft", "energy_above_hull_meV_per_atom": 0, "magnetic_order": "none"}, "notes_on_the_results": {"notes": ["The bands have a gap of 2.89 eV, against a gap of 2.89 eV without spin–orbit coupling.", "Within 0.3 eV of their bottom, the conduction bands have minima at a point near k = (1, 0.3, 0) (2 valleys), at the zone-boundary point k = (1, 0, 0) (one valley, 0.18 eV higher) and at Γ (one valley, 0.19 eV higher). Here k is in the reciprocal axes of the conventional cell. Valleys with a barrier of under 15 meV between them count as one. Where two bands cross, the interpolation can make the crossing look like a valley.", "The sums count the calculated bands' states within 1.2 eV of the band edges, with BoltzTraP2's limit on the Fermi function's argument (fd._FD_XMAX) set to 60. For the second set, our script finds the mean squared velocity at each energy in bins of 0.005 meV, on up to eight randomly shifted k-meshes.", "BoltzTraP2 interpolated the bands from 924 k-points that symmetry leaves distinct, and misses further points near the edges by about 1 meV. The crystal's lattice planes lie up to 9.9 Å apart, so each k-point near a band edge was put on a line of 12 across the zone, at right angles to those planes. As a check, the sums were repeated with lines of half as many, and with a Fourier series that is smoother from one line to the next, each time with other random shifts. That changes the given tables of Seebeck coefficients and conductivities by 2% or less, with a coefficient's size taken as at least 86 μV/K and at most 500.", "The values without an axis are for grains of all orientations side by side. In so low a symmetry the axes are the conductivity's principal ones, which are found anew at each doping and temperature. It can conduct under 5% as well along the second and along the third as it does at best, so the coefficient there is of little use."]}, "run_times": {"this_property": ["r²SCAN+SOC single point with band energies, 3 runs (22 atoms, 24 k-points): from 25 s (bands at 23 k-points) to 2.0 min (bands at 163 k-points) on 16 vCPUs (AMD EPYC), summing to 3.9 min.", "r²SCAN+SOC single point with band energies, 3 runs (22 atoms, 24 k-points): from 4.9 min to 8.6 min (both of those: bands at 220 k-points) on 16 vCPUs (Intel Xeon), summing to 19 min.", "BoltzTraP2, band interpolation and Boltzmann transport, 3 runs (22 atoms, 15 bands): from 18 s (924 irreducible k-points) to 22 s (855 irreducible k-points) on 4 vCPUs (AMD EPYC), summing to 62 s.", "BoltzTraP2, band interpolation and search for valleys (22 atoms, 15 bands, 269 irreducible k-points): 3 s on 4 vCPUs (Intel Xeon).", "Together these used 6.2 vCPU-hours."]}}